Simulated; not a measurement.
{"material": "amorphous B₆₅Al₃₅ oxide", "family": "silicate glasses and oxynitrides", "design": {"base": "Al", "second": "B", "second_percent": 65, "third": null, "third_percent": 0, "fourth": null, "fourth_percent": 0, "nitrogen": 0}, "nominal_atomic_percent": {"Al": 14.0, "B": 26.0, "O": 60.0}, "method": "One cell of this glass, which learned potentials quenched from the melt and DFT then relaxed. One cell's values scatter about the glass's. Springs kept the hot anions from pairing. So fast a quench leaves more disorder than a real glass has, and the composition may really crystallise or unmix. VASP then calculated the cells in r²SCAN+rVV10 at one k-point, without spin. A cell counts as relaxed if no force is over 0.15 eV/Å. A learned potential proposes how the ions follow a strain or a field, and directions in which it slides are pinned. That can leave one cell's modulus a fifth too high. The moduli are Voigt's averages, an upper bound. Neighbours are counted within 1.32 times the cation's usual distance to its three nearest anions, and their means are over the cations. The mean bond length averages each kind of bond's median. The formation energy is from the elements' crystals and molecules, whose runs had their own cutoff and k-meshes, with no correction. The electrons' responses are plain r²SCAN's. The spectrum is of independent electrons on a finer mesh, with the empty bands raised by HSE06's shift. Tauc's line is fitted where α is 30,000 to 200,000 per cm, and no gap is given where it ends well below the cells' lowest transitions. The index is at 633 nm, from ε∞ in a finite field, with that spectrum's dispersion.", "check_against_measurements": {"summary": "Against measurements on dense films and bulk glasses of oxides and oxynitrides, this method's mean error, and its root-mean-square error in a change, were: density 1% low and 5% (45 cases); Young's modulus 18% low and 21% (29 cases); index 1% high and 3% (34 cases); dielectric constant κ 3% low and 37% (76 cases); Tauc gap 13% low and 23% (31 cases, and 1 with no value). Over amorphous materials of all sorts, they were 1% high and 2% for 50 bond lengths, and 1% high and 13% for 53 coordination numbers. No formation energy or thermal conductivity was compared.", "properties": {"density": {"bar": "met", "least_change_taken_as_resolved": "12%"}, "Young's modulus": {"bar": "missed, with an error in a change of 21% (23% among films), against a bar of 11% and 64% for predicting no change", "least_change_taken_as_resolved": "26%"}, "refractive index": {"bar": "missed, with an error in a change of 4.1% among films, against a bar of 3.5% and 19% for predicting no change", "least_change_taken_as_resolved": "7%"}, "dielectric constant κ": {"bar": "missed, with an error in a change of 37% (45% among films), against a bar of 15% and 90% for predicting no change", "least_change_taken_as_resolved": "57%"}, "Tauc gap": {"bar": "missed, with an error in a change of 23%, against a bar of 9% and 39% for predicting no change", "least_change_taken_as_resolved": "26%"}, "mean bond length": {"bar": "missed, with an error in a change of 2.7% among films, against a bar of 2% and 22% for predicting no change", "least_change_taken_as_resolved": "4%"}, "mean coordination number": {"bar": "missed, with an error in a change of 13% (15% among films), against a bar of 10% and 69% for predicting no change", "least_change_taken_as_resolved": "17%"}}}, "atoms_in_the_cell": {"Al": 14, "B": 26, "O": 60}, "density_g_per_cm3": 2.375, "youngs_modulus_gpa": 65.543, "mean_coordination": 3.575, "mean_bond_length_angstrom": 1.558, "formation_energy_ev_per_atom": -2.759, "bulk_modulus_gpa": 58.208, "shear_modulus_gpa": 24.972, "failures": [], "structure_from_the_learned_potential": {"cubic_cell_side_angstrom": 10.417, "positions_angstrom": {"Al": [[5.37, 9.568, 9.799], [7.46, 0.502, 8.654], [7.66, 3.772, 4.899], [4.119, 4.365, 9.806], [5.702, 9.643, 2.151], [8.213, 0.889, 3.167], [2.135, 8.193, 4.531], [8.516, 5.783, 2.788], [9.541, 10.396, 5.9], [7.024, 6.793, 5.182], [6.618, 5.734, 9.381], [5.864, 1.93, 4.004], [8.905, 4.941, 7.121], [9.547, 8.339, 4.234]], "B": [[4.893, 1.818, 8.687], [8.179, 2.105, 7.104], [0.563, 3.025, 8.853], [1.813, 0.34, 5.844], [3.051, 8.088, 9.579], [8.407, 3.401, 9.181], [3.488, 0.704, 1.15], [2.549, 6.139, 0.791], [2.558, 2.424, 2.495], [9.75, 7.475, 0.991], [0.566, 8.266, 9.262], [6.63, 8.216, 7.489], [4.127, 1.288, 6.279], [2.002, 4.118, 7.078], [8.634, 1.63, 0.476], [7.56, 8.076, 0.55], [1.534, 1.821, 0.428], [0.837, 6.394, 2.795], [9.676, 7.878, 7.284], [4.968, 4.858, 3.909], [4.917, 6.344, 7.689], [2.847, 3.79, 4.735], [10.193, 4.904, 4.592], [2.724, 6.494, 6.654], [5.837, 5.053, 1.654], [4.869, 7.456, 3.748]], "O": [[9.221, 6.665, 7.481], [2.33, 5.4, 7.379], [6.794, 9.215, 8.41], [1.911, 6.346, 1.957], [1.662, 3.327, 8.145], [9.909, 6.382, 1.862], [6.512, 8.987, 0.677], [8.322, 7.116, 3.978], [4.151, 8.668, 9.061], [5.537, 6.29, 4.29], [0.741, 5.387, 3.761], [8.997, 1.402, 1.768], [8.52, 3.135, 6.356], [5.61, 4.956, 0.283], [3.183, 7.235, 0.209], [2.908, 0.777, 6.565], [2.725, 4.928, 0.211], [2.197, 3.493, 5.891], [1.919, 9.871, 4.815], [8.434, 0.552, 10.069], [9.662, 8.587, 6.042], [9.771, 3.61, 8.546], [4.774, 4.876, 2.476], [10.069, 8.691, 8.338], [7.471, 5.282, 5.925], [3.568, 7.64, 3.771], [8.415, 2.961, 0.084], [7.079, 5.341, 2.059], [9.005, 4.471, 3.874], [6.134, 6.98, 8.014], [10.246, 4.88, 5.904], [0.579, 0.786, 6.234], [3.806, 4.727, 4.701], [4.886, 5.215, 8.435], [1.895, 7.251, 5.965], [4.309, 2.682, 9.522], [3.643, 1.588, 2.196], [1.868, 8.388, 8.945], [5.948, 3.768, 4.205], [0.66, 7.775, 3.509], [4.072, 6.877, 6.815], [5.756, 8.357, 3.262], [6.878, 8.234, 6.181], [1.545, 2.54, 1.59], [7.489, 6.976, 10.243], [8.254, 0.718, 6.9], [9.066, 10.071, 4.157], [5.712, 0.804, 9.251], [8.706, 8.331, 1.285], [0.648, 2.113, 9.87], [0.243, 7.661, 0.039], [7.672, 2.312, 8.354], [7.632, 2.057, 4.334], [4.674, 1.295, 5.04], [7.806, 4.649, 8.72], [2.419, 0.758, 0.305], [6.422, 0.646, 2.817], [2.491, 3.017, 3.674], [4.868, 1.846, 7.321], [4.426, 10.13, 1.001]]}}, "structure_relaxed_by_dft": {"cubic_cell_side_angstrom": 10.421, "positions_angstrom": {"Al": [[5.379, 9.574, 9.807], [7.472, 0.494, 8.664], [7.672, 3.775, 4.9], [4.125, 4.365, 9.813], [5.703, 9.661, 2.148], [8.225, 0.885, 3.174], [2.131, 8.195, 4.537], [8.527, 5.778, 2.789], [9.54, 10.4, 5.9], [7.033, 6.799, 5.182], [6.61, 5.742, 9.381], [5.886, 1.935, 4.009], [8.905, 4.942, 7.13], [9.557, 8.336, 4.248]], "B": [[4.905, 1.819, 8.698], [8.173, 2.107, 7.107], [0.548, 3.022, 8.852], [1.816, 0.346, 5.852], [3.072, 8.072, 9.577], [8.399, 3.409, 9.183], [3.473, 0.7, 1.145], [2.56, 6.132, 0.798], [2.547, 2.437, 2.488], [9.768, 7.476, 0.999], [0.584, 8.255, 9.266], [6.632, 8.223, 7.482], [4.137, 1.299, 6.282], [1.999, 4.115, 7.083], [8.642, 1.635, 0.48], [7.559, 8.084, 0.548], [1.514, 1.818, 0.419], [0.85, 6.389, 2.802], [9.684, 7.877, 7.291], [4.978, 4.865, 3.921], [4.91, 6.347, 7.683], [2.85, 3.796, 4.734], [10.213, 4.897, 4.606], [2.703, 6.503, 6.662], [5.844, 5.062, 1.656], [4.866, 7.462, 3.751]], "O": [[9.225, 6.662, 7.485], [2.313, 5.402, 7.383], [6.805, 9.219, 8.408], [1.92, 6.352, 1.962], [1.651, 3.324, 8.15], [9.917, 6.373, 1.862], [6.518, 9.006, 0.682], [8.329, 7.117, 3.978], [4.176, 8.655, 9.067], [5.547, 6.298, 4.296], [0.757, 5.384, 3.775], [9.003, 1.417, 1.777], [8.509, 3.142, 6.364], [5.614, 4.956, 0.283], [3.201, 7.229, 0.213], [2.914, 0.789, 6.57], [2.727, 4.922, 0.208], [2.199, 3.496, 5.892], [1.926, 9.872, 4.828], [8.451, 0.552, 10.075], [9.659, 8.591, 6.048], [9.761, 3.616, 8.539], [4.779, 4.889, 2.483], [10.082, 8.684, 8.348], [7.485, 5.29, 5.919], [3.563, 7.638, 3.785], [8.406, 2.968, 0.086], [7.088, 5.353, 2.059], [9.017, 4.471, 3.878], [6.14, 6.979, 7.997], [10.251, 4.87, 5.92], [0.574, 0.792, 6.234], [3.822, 4.728, 4.718], [4.88, 5.225, 8.445], [1.871, 7.259, 5.969], [4.32, 2.685, 9.528], [3.626, 1.586, 2.193], [1.887, 8.348, 8.929], [5.966, 3.77, 4.202], [0.659, 7.776, 3.514], [4.054, 6.886, 6.82], [5.744, 8.367, 3.251], [6.869, 8.245, 6.169], [1.535, 2.552, 1.574], [7.463, 6.989, 10.241], [8.261, 0.715, 6.908], [9.072, 10.068, 4.159], [5.726, 0.799, 9.255], [8.71, 8.325, 1.281], [0.619, 2.107, 9.868], [0.259, 7.682, 0.052], [7.664, 2.311, 8.36], [7.652, 2.052, 4.347], [4.688, 1.322, 5.043], [7.794, 4.654, 8.716], [2.405, 0.753, 0.296], [6.431, 0.655, 2.818], [2.49, 3.05, 3.657], [4.878, 1.841, 7.331], [4.424, 10.138, 0.995]]}}, "run_times": ["melt and quench on the learned potential PET-MAD-S 1.6 (with VASP's single points, to correct its pressure), 6 runs (100 atoms): 6,626 to 6,949 s each on 4 vCPUs (AMD EPYC).", "r²SCAN+rVV10 relaxation in VASP, 6 runs (100 atoms): 188 to 558 s each on 16 vCPUs (AMD EPYC, Intel Xeon).", "r²SCAN response to a field in VASP, 4 runs (100 atoms): 695 to 1,172 s each on 16 vCPUs (AMD EPYC, Intel Xeon).", "r²SCAN response to a field in VASP (again, by damped steps, as the Born charges had missed their sum rule) (100 atoms): 1,668 s on 16 vCPUs (AMD EPYC).", "r²SCAN+rVV10 force constants in VASP, 4 runs (100 atoms): 382 to 650 s each on 16 vCPUs (AMD EPYC, Intel Xeon).", "r²SCAN+rVV10 elastic constants in VASP, 6 runs (100 atoms): 567 to 838 s each on 16 vCPUs (AMD EPYC, Intel Xeon).", "HSE06 levels in VASP, 4 runs (100 atoms): 76 to 130 s each on 16 vCPUs (AMD EPYC, Intel Xeon).", "r²SCAN optical spectrum in VASP, 4 runs (100 atoms): 345 to 564 s each on 16 vCPUs (AMD EPYC, Intel Xeon)."]}